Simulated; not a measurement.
{"material": "amorphous Hf₀.₆Al₀.₄O₁.₈ on GaN", "family": "amorphous insulators on GaN and silicon carbide", "design": {"channel": "GaN", "host": "Hf", "guest": "Al", "share": 0.4, "nitrogen": 0}, "what": "one periodic stack of amorphous Hf₀.₆Al₀.₄O₁.₈ and GaN(0001), with two interfaces", "formula": "Al16Ga120Hf24H18N120O81", "method": "Quenched from the melt with the learned potential PET-MAD, and partly relaxed in r²SCAN with the channel's inner planes held. The barriers use this stack's line-up, HSE06 edges for the channel, and dielectric-dependent PBE0 edges for the vibrating glass. The channel is two mirrored halves, whose backs are capped with hydrogen and face each other across a gap.", "check_against_measurements": {"summary": "Barriers for holes were compared with 18 photoemission values from three groups, mostly of simple oxides on GaN. A change of insulator within one group's values was 0.63 eV off, against 1.03 eV for predicting no change, but among the metal oxides alone it was hardly better than predicting no change. Barriers for electrons failed the same check (1.6 eV off, no better than no change), and oxynitrides, the interface's own dipole and the other properties are unchecked.", "properties": {"barrier for holes": {"bar": "missed, with an error in a change of 0.63 eV, where 0.5 was allowed and predicting no change gives 1.03", "least_change_taken_as_resolved": "0.65 eV"}}, "failed": {"barrier for electrons": "an error in a change of 1.63 eV, against a bar of 0.50 and 1.60 for predicting no change"}}, "known_limit": "Against 12 measured cases on GaN and SiC, ten of this method's conduction edges were within about 0.8 eV, as often high as low. MgO's was about 3 eV too low, and that of an oxide of Al and Ti 1.5 eV too high. So a change in the barrier for electrons between insulators was no better than predicting none.", "caveats": ["By our own rule, a cell is partly crystallised if its cations' strongest Bragg peak is over half a perfect crystal's. Glassy ones have 0.15 to 0.4 of it, and some lie between.", "The hybrid's gaps of these glasses can miss those of real films by about 2 eV either way. Silica's is 9.9 eV against a measured 8.9 (Afanas'ev and Stesmans, 2000), and MgO's barriers on GaN are 2.3 eV for holes and 0.1 for electrons, against a measured 1.2 and 2.8 (Supardan and colleagues, 2019)."], "against_photoemission": "This very pair wasn't compared. In the check's HfO₂ on GaN, the barrier for holes is 0.31 eV above the median of 2 series of measurements (whose values span 1.3 eV). This design may miss by another amount.", "quench_ps": 13.8, "partly_crystallised": false, "strongest_bragg_peak_of_the_cations": 0.274, "barriers_ev": {"electrons": 2.244, "holes": 1.187}, "r2scan_gap_at_one_k_point_ev": 2.234, "largest_force_left_ev_angstrom": 0.084, "structure_from_learned_potential": {"lattice_angstrom": [[9.567, 5.524, 0.0], [-9.567, 5.524, 0.0], [0.0, 0.0, 46.039]], "sites_fractional": [["Ga", 0.9968, 0.5008, 0.6075], ["Ga", 0.1604, 0.8243, 0.6111], ["Ga", 0.0076, 0.9998, 0.6092], ["Ga", 0.1683, 0.3304, 0.6106], ["Ga", 0.325, 0.6612, 0.6121], ["Ga", 0.3375, 0.1692, 0.6094], ["Ga", 0.5047, 0.5017, 0.6086], ["Ga", 0.6666, 0.8311, 0.6094], ["Ga", 0.4984, 0.9979, 0.6023], ["Ga", 0.6697, 0.3335, 0.6052], ["Ga", 0.8316, 0.6711, 0.611], ["Ga", 0.8334, 0.1658, 0.6119], ["N", 0.166, 0.6647, 0.5949], ["N", 0.3293, 0.9959, 0.5968], ["N", 0.171, 0.1671, 0.5946], ["N", 0.3347, 0.5004, 0.5971], ["N", 0.4959, 0.8286, 0.5964], ["N", 0.5009, 0.3333, 0.5942], ["N", 0.6672, 0.6687, 0.5945], ["N", 0.8364, 0.0012, 0.5975], ["N", 0.6685, 0.1619, 0.5943], ["N", 0.8322, 0.5057, 0.5944], ["N", 0.0002, 0.8308, 0.5951], ["N", 0.9989, 0.3305, 0.5967], ["Ga", 0.1671, 0.6669, 0.5531], ["Ga", 0.3304, 0.9992, 0.5528], ["Ga", 0.167, 0.1669, 0.5529], ["Ga", 0.3332, 0.5, 0.5539], ["Ga", 0.4991, 0.8302, 0.5528], ["Ga", 0.4994, 0.3336, 0.5524], ["Ga", 0.6676, 0.6667, 0.5528], ["Ga", 0.8343, 0.0006, 0.554], ["Ga", 0.6687, 0.167, 0.5517], ["Ga", 0.8341, 0.5026, 0.5525], ["Ga", 0.9996, 0.8324, 0.5533], ["Ga", 0.0001, 0.3325, 0.5537], ["N", 0.0, 0.5, 0.5391], ["N", 0.1667, 0.8333, 0.5391], ["N", 0.0, 0.0, 0.5391], ["N", 0.1667, 0.3333, 0.5391], ["N", 0.3333, 0.6667, 0.5391], ["N", 0.3333, 0.1667, 0.5391], ["N", 0.5, 0.5, 0.5391], ["N", 0.6667, 0.8333, 0.5391], ["N", 0.5, 0.0, 0.5391], ["N", 0.6667, 0.3333, 0.5391], ["N", 0.8333, 0.6667, 0.5391], ["N", 0.8333, 0.1667, 0.5391], ["Ga", 0.0, 0.5, 0.4966], ["Ga", 0.1667, 0.8333, 0.4966], ["Ga", 0.0, 0.0, 0.4966], ["Ga", 0.1667, 0.3333, 0.4966], ["Ga", 0.3333, 0.6667, 0.4966], ["Ga", 0.3333, 0.1667, 0.4966], ["Ga", 0.5, 0.5, 0.4966], ["Ga", 0.6667, 0.8333, 0.4966], ["Ga", 0.5, 0.0, 0.4966], ["Ga", 0.6667, 0.3333, 0.4966], ["Ga", 0.8333, 0.6667, 0.4966], ["Ga", 0.8333, 0.1667, 0.4966], ["N", 0.1667, 0.6667, 0.4827], ["N", 0.3333, 1.0, 0.4827], ["N", 0.1667, 0.1667, 0.4827], ["N", 0.3333, 0.5, 0.4827], ["N", 0.5, 0.8333, 0.4827], ["N", 0.5, 0.3333, 0.4827], ["N", 0.6667, 0.6667, 0.4827], ["N", 0.8333, 1.0, 0.4827], ["N", 0.6667, 0.1667, 0.4827], ["N", 0.8333, 0.5, 0.4827], ["N", 0.0, 0.8333, 0.4827], ["N", 1.0, 0.3333, 0.4827], ["Ga", 0.1667, 0.6667, 0.4402], ["Ga", 0.3333, 1.0, 0.4402], ["Ga", 0.1667, 0.1667, 0.4402], ["Ga", 0.3333, 0.5, 0.4402], ["Ga", 0.5, 0.8333, 0.4402], ["Ga", 0.5, 0.3333, 0.4402], ["Ga", 0.6667, 0.6667, 0.4402], ["Ga", 0.8333, 1.0, 0.4402], ["Ga", 0.6667, 0.1667, 0.4402], ["Ga", 0.8333, 0.5, 0.4402], ["Ga", 0.0, 0.8333, 0.4402], ["Ga", 1.0, 0.3333, 0.4402], ["N", 0.0, 0.5, 0.4263], ["N", 0.1667, 0.8333, 0.4263], ["N", 0.0, 0.0, 0.4263], ["N", 0.1667, 0.3333, 0.4263], ["N", 0.3333, 0.6667, 0.4263], ["N", 0.3333, 0.1667, 0.4263], ["N", 0.5, 0.5, 0.4263], ["N", 0.6667, 0.8333, 0.4263], ["N", 0.5, 0.0, 0.4263], ["N", 0.6667, 0.3333, 0.4263], ["N", 0.8333, 0.6667, 0.4263], ["N", 0.8333, 0.1667, 0.4263], ["Ga", 0.0, 0.5, 0.3838], ["Ga", 0.1667, 0.8333, 0.3838], ["Ga", 0.0, 0.0, 0.3838], ["Ga", 0.1667, 0.3333, 0.3838], ["Ga", 0.3333, 0.6667, 0.3838], ["Ga", 0.3333, 0.1667, 0.3838], ["Ga", 0.5, 0.5, 0.3838], ["Ga", 0.6667, 0.8333, 0.3838], ["Ga", 0.5, 0.0, 0.3838], ["Ga", 0.6667, 0.3333, 0.3838], ["Ga", 0.8333, 0.6667, 0.3838], ["Ga", 0.8333, 0.1667, 0.3838], ["N", 0.1667, 0.6667, 0.3699], ["N", 0.3333, 1.0, 0.3699], ["N", 0.1667, 0.1667, 0.3699], ["N", 0.3333, 0.5, 0.3699], ["N", 0.5, 0.8333, 0.3699], ["N", 0.5, 0.3333, 0.3699], ["N", 0.6667, 0.6667, 0.3699], ["N", 0.8333, 1.0, 0.3699], ["N", 0.6667, 0.1667, 0.3699], ["N", 0.8333, 0.5, 0.3699], ["N", 0.0, 0.8333, 0.3699], ["N", 1.0, 0.3333, 0.3699], ["H", 0.3333, 1.0, 0.3477], ["H", 0.1667, 0.1667, 0.3477], ["H", 0.3333, 0.5, 0.3477], ["H", 0.5, 0.8333, 0.3477], ["H", 0.6667, 0.6667, 0.3477], ["H", 0.6667, 0.1667, 0.3477], ["H", 0.8333, 0.5, 0.3477], ["H", 0.0, 0.8333, 0.3477], ["H", 1.0, 0.3333, 0.3477], ["Ga", 0.0013, 0.5064, 0.0004], ["Ga", 0.1672, 0.8407, 0.9986], ["Ga", 0.0003, 0.0045, 0.0009], ["Ga", 0.1588, 0.3331, 0.0009], ["Ga", 0.3337, 0.6703, 0.0001], ["Ga", 0.3346, 0.1732, 0.0006], ["Ga", 0.4965, 0.4992, 0.0001], ["Ga", 0.6663, 0.8398, 0.0014], ["Ga", 0.4988, 0.0015, 0.9987], ["Ga", 0.6706, 0.3409, 0.9987], ["Ga", 0.8356, 0.6691, 0.0022], ["Ga", 0.8313, 0.1705, 0.9995], ["N", 0.1673, 0.6734, 0.0134], ["N", 0.3354, 0.0053, 0.0132], ["N", 0.1652, 0.17, 0.0147], ["N", 0.3294, 0.5001, 0.0137], ["N", 0.5002, 0.8381, 0.0145], ["N", 0.5056, 0.3389, 0.0142], ["N", 0.6655, 0.6701, 0.0134], ["N", 0.8331, 0.0056, 0.0142], ["N", 0.6647, 0.17, 0.0129], ["N", 0.8346, 0.5027, 0.0146], ["N", 0.9997, 0.8373, 0.0144], ["N", 0.9949, 0.3362, 0.0141], ["Ga", 0.1668, 0.668, 0.056], ["Ga", 0.3339, 0.0006, 0.0558], ["Ga", 0.1667, 0.1671, 0.0567], ["Ga", 0.3329, 0.5, 0.0562], ["Ga", 0.5, 0.8344, 0.0565], ["Ga", 0.5014, 0.3341, 0.0563], ["Ga", 0.6663, 0.6669, 0.0563], ["Ga", 0.8336, 0.0011, 0.0565], ["Ga", 0.6661, 0.167, 0.0557], ["Ga", 0.8332, 0.4995, 0.0567], ["Ga", 0.0006, 0.8341, 0.0565], ["Ga", 0.9991, 0.3335, 0.0565], ["N", 0.0, 0.5, 0.0703], ["N", 0.1667, 0.8333, 0.0703], ["N", 0.0, 0.0, 0.0703], ["N", 0.1667, 0.3333, 0.0703], ["N", 0.3333, 0.6667, 0.0703], ["N", 0.3333, 0.1667, 0.0703], ["N", 0.5, 0.5, 0.0703], ["N", 0.6667, 0.8333, 0.0703], ["N", 0.5, 0.0, 0.0703], ["N", 0.6667, 0.3333, 0.0703], ["N", 0.8333, 0.6667, 0.0703], ["N", 0.8333, 0.1667, 0.0703], ["Ga", 0.0, 0.5, 0.1128], ["Ga", 0.1667, 0.8333, 0.1128], ["Ga", 0.0, 0.0, 0.1128], ["Ga", 0.1667, 0.3333, 0.1128], ["Ga", 0.3333, 0.6667, 0.1128], ["Ga", 0.3333, 0.1667, 0.1128], ["Ga", 0.5, 0.5, 0.1128], ["Ga", 0.6667, 0.8333, 0.1128], ["Ga", 0.5, 0.0, 0.1128], ["Ga", 0.6667, 0.3333, 0.1128], ["Ga", 0.8333, 0.6667, 0.1128], ["Ga", 0.8333, 0.1667, 0.1128], ["N", 0.1667, 0.6667, 0.1267], ["N", 0.3333, 1.0, 0.1267], ["N", 0.1667, 0.1667, 0.1267], ["N", 0.3333, 0.5, 0.1267], ["N", 0.5, 0.8333, 0.1267], ["N", 0.5, 0.3333, 0.1267], ["N", 0.6667, 0.6667, 0.1267], ["N", 0.8333, 1.0, 0.1267], ["N", 0.6667, 0.1667, 0.1267], ["N", 0.8333, 0.5, 0.1267], ["N", 0.0, 0.8333, 0.1267], ["N", 1.0, 0.3333, 0.1267], ["Ga", 0.1667, 0.6667, 0.1692], ["Ga", 0.3333, 1.0, 0.1692], ["Ga", 0.1667, 0.1667, 0.1692], ["Ga", 0.3333, 0.5, 0.1692], ["Ga", 0.5, 0.8333, 0.1692], ["Ga", 0.5, 0.3333, 0.1692], ["Ga", 0.6667, 0.6667, 0.1692], ["Ga", 0.8333, 1.0, 0.1692], ["Ga", 0.6667, 0.1667, 0.1692], ["Ga", 0.8333, 0.5, 0.1692], ["Ga", 0.0, 0.8333, 0.1692], ["Ga", 1.0, 0.3333, 0.1692], ["N", 0.0, 0.5, 0.1831], ["N", 0.1667, 0.8333, 0.1831], ["N", 0.0, 0.0, 0.1831], ["N", 0.1667, 0.3333, 0.1831], ["N", 0.3333, 0.6667, 0.1831], ["N", 0.3333, 0.1667, 0.1831], ["N", 0.5, 0.5, 0.1831], ["N", 0.6667, 0.8333, 0.1831], ["N", 0.5, 0.0, 0.1831], ["N", 0.6667, 0.3333, 0.1831], ["N", 0.8333, 0.6667, 0.1831], ["N", 0.8333, 0.1667, 0.1831], ["Ga", 0.0, 0.5, 0.2257], ["Ga", 0.1667, 0.8333, 0.2257], ["Ga", 0.0, 0.0, 0.2257], ["Ga", 0.1667, 0.3333, 0.2257], ["Ga", 0.3333, 0.6667, 0.2257], ["Ga", 0.3333, 0.1667, 0.2257], ["Ga", 0.5, 0.5, 0.2257], ["Ga", 0.6667, 0.8333, 0.2257], ["Ga", 0.5, 0.0, 0.2257], ["Ga", 0.6667, 0.3333, 0.2257], ["Ga", 0.8333, 0.6667, 0.2257], ["Ga", 0.8333, 0.1667, 0.2257], ["N", 0.1667, 0.6667, 0.2396], ["N", 0.3333, 1.0, 0.2396], ["N", 0.1667, 0.1667, 0.2396], ["N", 0.3333, 0.5, 0.2396], ["N", 0.5, 0.8333, 0.2396], ["N", 0.5, 0.3333, 0.2396], ["N", 0.6667, 0.6667, 0.2396], ["N", 0.8333, 1.0, 0.2396], ["N", 0.6667, 0.1667, 0.2396], ["N", 0.8333, 0.5, 0.2396], ["N", 0.0, 0.8333, 0.2396], ["N", 1.0, 0.3333, 0.2396], ["H", 0.3333, 1.0, 0.2617], ["H", 0.1667, 0.1667, 0.2617], ["H", 0.3333, 0.5, 0.2617], ["H", 0.5, 0.8333, 0.2617], ["H", 0.6667, 0.6667, 0.2617], ["H", 0.6667, 0.1667, 0.2617], ["H", 0.8333, 0.5, 0.2617], ["H", 0.0, 0.8333, 0.2617], ["H", 1.0, 0.3333, 0.2617], ["O", 0.1619, 0.8812, 0.9606], ["O", 0.132, 0.3374, 0.9606], ["O", 0.4963, 0.2383, 0.8073], ["Hf", 0.7997, 0.0626, 0.8079], ["Al", 0.0034, 0.8203, 0.6684], ["Hf", 0.5464, 0.5399, 0.8819], ["O", 0.7324, 0.3631, 0.6936], ["O", 0.3975, 0.174, 0.86], ["Hf", 0.9466, 0.979, 0.7221], ["O", 0.0022, 0.4231, 0.693], ["O", 0.6853, 0.7256, 0.86], ["O", 0.6663, 0.956, 0.9089], ["Al", 0.8111, 0.5336, 0.7079], ["Al", 0.5651, 0.2787, 0.8437], ["O", 0.8089, 0.5237, 0.7461], ["O", 0.5484, 0.127, 0.7486], ["O", 0.4824, 0.6364, 0.6924], ["Hf", 0.1922, 0.1662, 0.6733], ["O", 0.0002, 0.1396, 0.795], ["O", 0.7852, 0.2071, 0.7804], ["O", 0.6542, 0.1856, 0.9071], ["O", 0.9882, 0.0133, 0.9611], ["O", 0.3898, 0.3129, 0.6963], ["O", 0.5432, 0.4316, 0.8456], ["Hf", 0.452, 0.4859, 0.7226], ["O", 0.7702, 0.0727, 0.72], ["O", 0.2714, 0.3854, 0.8031], ["Al", 0.0643, 0.425, 0.9365], ["Al", 0.3907, 0.7262, 0.6821], ["Al", 0.0735, 0.3468, 0.7143], ["O", 0.0506, 0.1807, 0.7023], ["O", 0.1271, 0.7848, 0.6504], ["O", 0.5488, 0.7145, 0.8073], ["Hf", 0.8589, 0.5275, 0.9304], ["O", 0.8137, 0.1618, 0.958], ["O", 0.8576, 0.8515, 0.9195], ["Hf", 0.8104, 0.7083, 0.8309], ["Hf", 0.1786, 0.2881, 0.7672], ["Al", 0.7639, 0.6487, 0.7616], ["O", 0.2844, 0.6517, 0.651], ["O", 0.3391, 0.2263, 0.9636], ["O", 0.1699, 0.1456, 0.9181], ["Hf", 0.9194, 0.431, 0.7698], ["Hf", 0.028, 0.9694, 0.7912], ["Al", 0.6652, 0.6863, 0.6714], ["O", 0.6704, 0.9443, 0.7724], ["O", 0.3422, 0.7799, 0.9013], ["O", 0.4057, 0.7444, 0.7548], ["O", 0.7204, 0.2853, 0.8538], ["O", 0.8254, 0.6468, 0.9618], ["O", 0.1743, 0.2979, 0.6492], ["O", 0.0003, 0.7173, 0.9112], ["O", 0.9706, 0.495, 0.6465], ["Hf", 0.5567, 0.3567, 0.6699], ["Hf", 0.4027, 0.1447, 0.769], ["O", 0.9208, 0.1515, 0.8971], ["O", 0.8106, 0.1675, 0.6539], ["Hf", 0.6746, 0.6754, 0.941], ["O", 0.3792, 0.3082, 0.7547], ["O", 0.0216, 0.3341, 0.7519], ["O", 0.5278, 0.6686, 0.9135], ["O", 0.1757, 0.9642, 0.8894], ["Hf", 0.4783, 0.8238, 0.9324], ["Hf", 0.8453, 0.0195, 0.9329], ["O", 0.5113, 0.9073, 0.6837], ["Al", 0.5527, 0.7576, 0.7719], ["Hf", 0.7232, 0.107, 0.8776], ["Hf", 0.7084, 0.9853, 0.6804], ["Al", 0.8447, 0.3444, 0.6672], ["O", 0.0961, 0.411, 0.8622], ["O", 0.097, 0.0865, 0.7524], ["O", 0.5602, 0.5145, 0.6474], ["O", 0.2634, 0.9405, 0.7608], ["O", 0.0864, 0.6111, 0.7609], ["O", 0.1739, 0.2014, 0.8579], ["Hf", 0.9328, 0.4457, 0.8525], ["Hf", 0.0709, 0.7781, 0.8694], ["O", 0.8843, 0.1855, 0.8448], ["O", 0.354, 0.698, 0.9615], ["O", 0.2382, 0.7048, 0.7016], ["O", 0.5994, 0.638, 0.752], ["O", 0.8319, 0.7184, 0.6505], ["Al", 0.0967, 0.6224, 0.6732], ["O", 0.6936, 0.5455, 0.9105], ["O", 0.1357, 0.6507, 0.8584], ["O", 0.0756, 0.9518, 0.6978], ["O", 0.9672, 0.6624, 0.6922], ["O", 0.8772, 0.6019, 0.8581], ["O", 0.6502, 0.8196, 0.649], ["O", 0.2155, 0.4689, 0.9156], ["O", 0.658, 0.5474, 0.6984], ["Al", 0.6629, 0.1758, 0.9443], ["O", 0.002, 0.5104, 0.9599], ["O", 0.497, 0.512, 0.9597], ["O", 0.0255, 0.8434, 0.8304], ["O", 0.6807, 0.3144, 0.644], ["O", 0.2315, 0.1149, 0.8003], ["Al", 0.5669, 0.7692, 0.8421], ["O", 0.3717, 0.1923, 0.6493], ["Hf", 0.3333, 0.2788, 0.8266], ["Hf", 0.3, 0.3397, 0.9381], ["Al", 0.6828, 0.088, 0.7515], ["O", 0.8984, 0.8307, 0.7564], ["O", 0.9467, 0.4333, 0.9078], ["Al", 0.0365, 0.2331, 0.8663], ["O", 0.7013, 0.342, 0.9582], ["O", 0.523, 0.0109, 0.9576], ["O", 0.0568, 0.9966, 0.6473], ["O", 0.8405, 0.8975, 0.8126], ["O", 0.9447, 0.4579, 0.8111], ["O", 0.4223, 0.6197, 0.86], ["O", 0.7794, 0.8519, 0.6955], ["Al", 0.2674, 0.1569, 0.8854], ["Hf", 0.071, 0.9256, 0.9304], ["O", 0.6732, 0.8471, 0.9599], ["Hf", 0.2588, 0.5952, 0.8815], ["Hf", 0.2497, 0.7657, 0.7442], ["O", 0.6372, 0.9563, 0.8441], ["O", 0.7631, 0.5993, 0.7969], ["O", 0.2507, 0.4259, 0.7286], ["O", 0.3889, 0.3564, 0.8981]]}, "structure_after_r2scan": {"lattice_angstrom": [[9.567, 5.524, 0.0], [-9.567, 5.524, 0.0], [0.0, 0.0, 46.039]], "sites_fractional": [["Ga", 0.9972, 0.4994, 0.6078], ["Ga", 0.1606, 0.8231, 0.6112], ["Ga", 0.0082, 0.9983, 0.6093], ["Ga", 0.1683, 0.3286, 0.6109], ["Ga", 0.3254, 0.66, 0.6122], ["Ga", 0.3375, 0.1677, 0.6096], ["Ga", 0.505, 0.5, 0.609], ["Ga", 0.6667, 0.8295, 0.6095], ["Ga", 0.4989, 0.9971, 0.6028], ["Ga", 0.6698, 0.3324, 0.6054], ["Ga", 0.8317, 0.6699, 0.6111], ["Ga", 0.8334, 0.1642, 0.612], ["N", 0.1663, 0.6634, 0.5949], ["N", 0.3295, 0.9946, 0.5968], ["N", 0.1714, 0.1659, 0.5947], ["N", 0.3349, 0.4989, 0.5972], ["N", 0.4963, 0.8277, 0.5965], ["N", 0.5013, 0.3321, 0.5943], ["N", 0.6674, 0.6672, 0.5946], ["N", 0.8366, 0.9998, 0.5975], ["N", 0.6688, 0.1609, 0.5943], ["N", 0.8329, 0.5046, 0.5945], ["N", 0.0003, 0.8293, 0.595], ["N", 0.9992, 0.3291, 0.5968], ["Ga", 0.167, 0.6668, 0.5532], ["Ga", 0.3304, 0.9991, 0.553], ["Ga", 0.1671, 0.1669, 0.5531], ["Ga", 0.3333, 0.4997, 0.5541], ["Ga", 0.4991, 0.8302, 0.553], ["Ga", 0.4994, 0.3335, 0.5526], ["Ga", 0.6675, 0.6665, 0.5529], ["Ga", 0.8344, 0.0006, 0.5541], ["Ga", 0.6687, 0.1668, 0.5519], ["Ga", 0.8342, 0.5027, 0.5527], ["Ga", 0.9996, 0.8322, 0.5534], ["Ga", 0.0002, 0.3323, 0.5538], ["N", 0.0, 0.5, 0.5391], ["N", 0.1667, 0.8333, 0.5391], ["N", 0.0, 0.0, 0.5391], ["N", 0.1667, 0.3333, 0.5391], ["N", 0.3333, 0.6667, 0.5391], ["N", 0.3333, 0.1667, 0.5391], ["N", 0.5, 0.5, 0.5391], ["N", 0.6667, 0.8333, 0.5391], ["N", 0.5, 0.0, 0.5391], ["N", 0.6667, 0.3333, 0.5391], ["N", 0.8333, 0.6667, 0.5391], ["N", 0.8333, 0.1667, 0.5391], ["Ga", 0.0, 0.5, 0.4966], ["Ga", 0.1667, 0.8333, 0.4966], ["Ga", 0.0, 0.0, 0.4966], ["Ga", 0.1667, 0.3333, 0.4966], ["Ga", 0.3333, 0.6667, 0.4966], ["Ga", 0.3333, 0.1667, 0.4966], ["Ga", 0.5, 0.5, 0.4966], ["Ga", 0.6667, 0.8333, 0.4966], ["Ga", 0.5, 0.0, 0.4966], ["Ga", 0.6667, 0.3333, 0.4966], ["Ga", 0.8333, 0.6667, 0.4966], ["Ga", 0.8333, 0.1667, 0.4966], ["N", 0.1667, 0.6667, 0.4827], ["N", 0.3333, 1.0, 0.4827], ["N", 0.1667, 0.1667, 0.4827], ["N", 0.3333, 0.5, 0.4827], ["N", 0.5, 0.8333, 0.4827], ["N", 0.5, 0.3333, 0.4827], ["N", 0.6667, 0.6667, 0.4827], ["N", 0.8333, 1.0, 0.4827], ["N", 0.6667, 0.1667, 0.4827], ["N", 0.8333, 0.5, 0.4827], ["N", 0.0, 0.8333, 0.4827], ["N", 1.0, 0.3333, 0.4827], ["Ga", 0.1667, 0.6667, 0.4402], ["Ga", 0.3333, 1.0, 0.4402], ["Ga", 0.1667, 0.1667, 0.4402], ["Ga", 0.3333, 0.5, 0.4402], ["Ga", 0.5, 0.8333, 0.4402], ["Ga", 0.5, 0.3333, 0.4402], ["Ga", 0.6667, 0.6667, 0.4402], ["Ga", 0.8333, 1.0, 0.4402], ["Ga", 0.6667, 0.1667, 0.4402], ["Ga", 0.8333, 0.5, 0.4402], ["Ga", 0.0, 0.8333, 0.4402], ["Ga", 1.0, 0.3333, 0.4402], ["N", 0.0, 0.5, 0.4263], ["N", 0.1667, 0.8333, 0.4263], ["N", 0.0, 0.0, 0.4263], ["N", 0.1667, 0.3333, 0.4263], ["N", 0.3333, 0.6667, 0.4263], ["N", 0.3333, 0.1667, 0.4263], ["N", 0.5, 0.5, 0.4263], ["N", 0.6667, 0.8333, 0.4263], ["N", 0.5, 0.0, 0.4263], ["N", 0.6667, 0.3333, 0.4263], ["N", 0.8333, 0.6667, 0.4263], ["N", 0.8333, 0.1667, 0.4263], ["Ga", 0.0, 0.5, 0.3838], ["Ga", 0.1667, 0.8333, 0.3838], ["Ga", 0.0, 0.0, 0.3838], ["Ga", 0.1667, 0.3333, 0.3838], ["Ga", 0.3333, 0.6667, 0.3838], ["Ga", 0.3333, 0.1667, 0.3838], ["Ga", 0.5, 0.5, 0.3838], ["Ga", 0.6667, 0.8333, 0.3838], ["Ga", 0.5, 0.0, 0.3838], ["Ga", 0.6667, 0.3333, 0.3838], ["Ga", 0.8333, 0.6667, 0.3838], ["Ga", 0.8333, 0.1667, 0.3838], ["N", 0.1667, 0.6667, 0.3699], ["N", 0.3333, 1.0, 0.3699], ["N", 0.1667, 0.1667, 0.3699], ["N", 0.3333, 0.5, 0.3699], ["N", 0.5, 0.8333, 0.3699], ["N", 0.5, 0.3333, 0.3699], ["N", 0.6667, 0.6667, 0.3699], ["N", 0.8333, 1.0, 0.3699], ["N", 0.6667, 0.1667, 0.3699], ["N", 0.8333, 0.5, 0.3699], ["N", 0.0, 0.8333, 0.3699], ["N", 1.0, 0.3333, 0.3699], ["H", 0.3333, 1.0, 0.3477], ["H", 0.1667, 0.1667, 0.3477], ["H", 0.3333, 0.5, 0.3477], ["H", 0.5, 0.8333, 0.3477], ["H", 0.6667, 0.6667, 0.3477], ["H", 0.6667, 0.1667, 0.3477], ["H", 0.8333, 0.5, 0.3477], ["H", 0.0, 0.8333, 0.3477], ["H", 1.0, 0.3333, 0.3477], ["Ga", 0.0017, 0.5051, 0.0003], ["Ga", 0.1672, 0.8395, 0.9986], ["Ga", 0.0006, 0.003, 0.0008], ["Ga", 0.1594, 0.3323, 0.0008], ["Ga", 0.3342, 0.6692, 0.0002], ["Ga", 0.3347, 0.1722, 0.0004], ["Ga", 0.4967, 0.4981, 0.0], ["Ga", 0.6667, 0.8383, 0.0013], ["Ga", 0.4989, 0.0002, 0.9986], ["Ga", 0.6707, 0.3388, 0.9988], ["Ga", 0.8359, 0.6675, 0.002], ["Ga", 0.8314, 0.1687, 0.9996], ["N", 0.1678, 0.6724, 0.0134], ["N", 0.3356, 0.0043, 0.0131], ["N", 0.1653, 0.1691, 0.0146], ["N", 0.33, 0.4991, 0.0137], ["N", 0.5009, 0.8372, 0.0144], ["N", 0.506, 0.3378, 0.0141], ["N", 0.6661, 0.6689, 0.0134], ["N", 0.8334, 0.0042, 0.0141], ["N", 0.6649, 0.1684, 0.0131], ["N", 0.8349, 0.5012, 0.0146], ["N", 0.9998, 0.836, 0.0144], ["N", 0.9953, 0.335, 0.0141], ["Ga", 0.1669, 0.6679, 0.0559], ["Ga", 0.334, 0.0005, 0.0557], ["Ga", 0.1666, 0.1671, 0.0566], ["Ga", 0.3329, 0.4999, 0.0562], ["Ga", 0.5, 0.8343, 0.0564], ["Ga", 0.5014, 0.334, 0.0562], ["Ga", 0.6663, 0.6668, 0.0562], ["Ga", 0.8336, 0.0009, 0.0564], ["Ga", 0.6661, 0.1668, 0.0557], ["Ga", 0.8332, 0.4993, 0.0566], ["Ga", 0.0006, 0.8339, 0.0565], ["Ga", 0.9991, 0.3334, 0.0564], ["N", 0.0, 0.5, 0.0703], ["N", 0.1667, 0.8333, 0.0703], ["N", 0.0, 0.0, 0.0703], ["N", 0.1667, 0.3333, 0.0703], ["N", 0.3333, 0.6667, 0.0703], ["N", 0.3333, 0.1667, 0.0703], ["N", 0.5, 0.5, 0.0703], ["N", 0.6667, 0.8333, 0.0703], ["N", 0.5, 0.0, 0.0703], ["N", 0.6667, 0.3333, 0.0703], ["N", 0.8333, 0.6667, 0.0703], ["N", 0.8333, 0.1667, 0.0703], ["Ga", 0.0, 0.5, 0.1128], ["Ga", 0.1667, 0.8333, 0.1128], ["Ga", 0.0, 0.0, 0.1128], ["Ga", 0.1667, 0.3333, 0.1128], ["Ga", 0.3333, 0.6667, 0.1128], ["Ga", 0.3333, 0.1667, 0.1128], ["Ga", 0.5, 0.5, 0.1128], ["Ga", 0.6667, 0.8333, 0.1128], ["Ga", 0.5, 0.0, 0.1128], ["Ga", 0.6667, 0.3333, 0.1128], ["Ga", 0.8333, 0.6667, 0.1128], ["Ga", 0.8333, 0.1667, 0.1128], ["N", 0.1667, 0.6667, 0.1267], ["N", 0.3333, 1.0, 0.1267], ["N", 0.1667, 0.1667, 0.1267], ["N", 0.3333, 0.5, 0.1267], ["N", 0.5, 0.8333, 0.1267], ["N", 0.5, 0.3333, 0.1267], ["N", 0.6667, 0.6667, 0.1267], ["N", 0.8333, 1.0, 0.1267], ["N", 0.6667, 0.1667, 0.1267], ["N", 0.8333, 0.5, 0.1267], ["N", 0.0, 0.8333, 0.1267], ["N", 1.0, 0.3333, 0.1267], ["Ga", 0.1667, 0.6667, 0.1692], ["Ga", 0.3333, 1.0, 0.1692], ["Ga", 0.1667, 0.1667, 0.1692], ["Ga", 0.3333, 0.5, 0.1692], ["Ga", 0.5, 0.8333, 0.1692], ["Ga", 0.5, 0.3333, 0.1692], ["Ga", 0.6667, 0.6667, 0.1692], ["Ga", 0.8333, 1.0, 0.1692], ["Ga", 0.6667, 0.1667, 0.1692], ["Ga", 0.8333, 0.5, 0.1692], ["Ga", 0.0, 0.8333, 0.1692], ["Ga", 1.0, 0.3333, 0.1692], ["N", 0.0, 0.5, 0.1831], ["N", 0.1667, 0.8333, 0.1831], ["N", 0.0, 0.0, 0.1831], ["N", 0.1667, 0.3333, 0.1831], ["N", 0.3333, 0.6667, 0.1831], ["N", 0.3333, 0.1667, 0.1831], ["N", 0.5, 0.5, 0.1831], ["N", 0.6667, 0.8333, 0.1831], ["N", 0.5, 0.0, 0.1831], ["N", 0.6667, 0.3333, 0.1831], ["N", 0.8333, 0.6667, 0.1831], ["N", 0.8333, 0.1667, 0.1831], ["Ga", 0.0, 0.5, 0.2257], ["Ga", 0.1667, 0.8333, 0.2257], ["Ga", 0.0, 0.0, 0.2257], ["Ga", 0.1667, 0.3333, 0.2257], ["Ga", 0.3333, 0.6667, 0.2257], ["Ga", 0.3333, 0.1667, 0.2257], ["Ga", 0.5, 0.5, 0.2257], ["Ga", 0.6667, 0.8333, 0.2257], ["Ga", 0.5, 0.0, 0.2257], ["Ga", 0.6667, 0.3333, 0.2257], ["Ga", 0.8333, 0.6667, 0.2257], ["Ga", 0.8333, 0.1667, 0.2257], ["N", 0.1667, 0.6667, 0.2396], ["N", 0.3333, 1.0, 0.2396], ["N", 0.1667, 0.1667, 0.2396], ["N", 0.3333, 0.5, 0.2396], ["N", 0.5, 0.8333, 0.2396], ["N", 0.5, 0.3333, 0.2396], ["N", 0.6667, 0.6667, 0.2396], ["N", 0.8333, 1.0, 0.2396], ["N", 0.6667, 0.1667, 0.2396], ["N", 0.8333, 0.5, 0.2396], ["N", 0.0, 0.8333, 0.2396], ["N", 1.0, 0.3333, 0.2396], ["H", 0.3333, 1.0, 0.2617], ["H", 0.1667, 0.1667, 0.2617], ["H", 0.3333, 0.5, 0.2617], ["H", 0.5, 0.8333, 0.2617], ["H", 0.6667, 0.6667, 0.2617], ["H", 0.6667, 0.1667, 0.2617], ["H", 0.8333, 0.5, 0.2617], ["H", 0.0, 0.8333, 0.2617], ["H", 1.0, 0.3333, 0.2617], ["O", 0.1603, 0.8755, 0.9604], ["O", 0.1334, 0.3359, 0.9605], ["O", 0.4973, 0.2301, 0.8076], ["Hf", 0.8025, 0.0573, 0.8077], ["Al", 0.0033, 0.818, 0.6685], ["Hf", 0.547, 0.5348, 0.8818], ["O", 0.7338, 0.3581, 0.6939], ["O", 0.3979, 0.1685, 0.8604], ["Hf", 0.9461, 0.9771, 0.7224], ["O", 0.0018, 0.4183, 0.6935], ["O", 0.6865, 0.7205, 0.8602], ["O", 0.6658, 0.9532, 0.9092], ["Al", 0.8135, 0.5291, 0.7077], ["Al", 0.5651, 0.2726, 0.844], ["O", 0.8118, 0.5199, 0.7458], ["O", 0.5495, 0.1188, 0.7488], ["O", 0.4834, 0.632, 0.6924], ["Hf", 0.1929, 0.1631, 0.6737], ["O", 0.0024, 0.1341, 0.7949], ["O", 0.7877, 0.201, 0.7801], ["O", 0.6585, 0.1845, 0.9071], ["O", 0.9873, 0.0081, 0.9611], ["O", 0.3903, 0.3092, 0.6964], ["O", 0.5448, 0.4263, 0.8456], ["Hf", 0.4526, 0.4805, 0.7232], ["O", 0.7746, 0.0654, 0.7203], ["O", 0.2713, 0.3789, 0.8034], ["Al", 0.0686, 0.4263, 0.9365], ["Al", 0.3915, 0.7216, 0.6825], ["Al", 0.0762, 0.3448, 0.7148], ["O", 0.054, 0.1796, 0.7026], ["O", 0.1271, 0.7824, 0.6503], ["O", 0.5566, 0.7074, 0.8075], ["Hf", 0.858, 0.5223, 0.9302], ["O", 0.8123, 0.1564, 0.9583], ["O", 0.8563, 0.8479, 0.9196], ["Hf", 0.8086, 0.7029, 0.8303], ["Hf", 0.1798, 0.2816, 0.7675], ["Al", 0.7667, 0.644, 0.7614], ["O", 0.2858, 0.6505, 0.6511], ["O", 0.3386, 0.2221, 0.9633], ["O", 0.1688, 0.1406, 0.918], ["Hf", 0.9201, 0.4253, 0.7696], ["Hf", 0.03, 0.9631, 0.7912], ["Al", 0.665, 0.6821, 0.6716], ["O", 0.6716, 0.9372, 0.7724], ["O", 0.3415, 0.7732, 0.9012], ["O", 0.4073, 0.7357, 0.7552], ["O", 0.7215, 0.2809, 0.8538], ["O", 0.8257, 0.6426, 0.9618], ["O", 0.1749, 0.2942, 0.6493], ["O", 0.9979, 0.7124, 0.9109], ["O", 0.9735, 0.4914, 0.6468], ["Hf", 0.5576, 0.3531, 0.6703], ["Hf", 0.4043, 0.1385, 0.7691], ["O", 0.9207, 0.1471, 0.8969], ["O", 0.81, 0.1632, 0.6539], ["Hf", 0.6754, 0.6722, 0.9408], ["O", 0.3826, 0.3039, 0.7547], ["O", 0.024, 0.3291, 0.7522], ["O", 0.5294, 0.6654, 0.9135], ["O", 0.1733, 0.9584, 0.889], ["Hf", 0.4776, 0.8183, 0.9321], ["Hf", 0.846, 0.0171, 0.9328], ["O", 0.5118, 0.9032, 0.6843], ["Al", 0.5556, 0.7506, 0.7721], ["Hf", 0.7237, 0.102, 0.8774], ["Hf", 0.708, 0.9797, 0.6806], ["Al", 0.8471, 0.3411, 0.6676], ["O", 0.0958, 0.4056, 0.8621], ["O", 0.0986, 0.0803, 0.7522], ["O", 0.5602, 0.5108, 0.6476], ["O", 0.2651, 0.9329, 0.7614], ["O", 0.0895, 0.6041, 0.761], ["O", 0.1739, 0.1964, 0.8578], ["Hf", 0.9334, 0.4413, 0.852], ["Hf", 0.0686, 0.772, 0.869], ["O", 0.8849, 0.1799, 0.8445], ["O", 0.3546, 0.6928, 0.9615], ["O", 0.2389, 0.6998, 0.7019], ["O", 0.6021, 0.6325, 0.752], ["O", 0.8325, 0.7161, 0.6504], ["Al", 0.099, 0.6216, 0.6732], ["O", 0.6927, 0.5401, 0.9105], ["O", 0.1356, 0.6466, 0.8582], ["O", 0.0739, 0.9489, 0.6976], ["O", 0.9683, 0.6594, 0.692], ["O", 0.876, 0.5961, 0.8574], ["O", 0.6497, 0.8158, 0.649], ["O", 0.2184, 0.4673, 0.9155], ["O", 0.6602, 0.543, 0.6981], ["Al", 0.6631, 0.1714, 0.9442], ["O", 0.0027, 0.508, 0.96], ["O", 0.4974, 0.5088, 0.9598], ["O", 0.0254, 0.8375, 0.8297], ["O", 0.6827, 0.3143, 0.644], ["O", 0.2332, 0.1108, 0.8], ["Al", 0.5681, 0.7635, 0.8421], ["O", 0.3726, 0.1894, 0.6492], ["Hf", 0.3342, 0.2728, 0.8267], ["Hf", 0.3004, 0.336, 0.9377], ["Al", 0.6847, 0.0807, 0.7516], ["O", 0.8989, 0.8258, 0.7561], ["O", 0.9508, 0.4321, 0.9081], ["Al", 0.0365, 0.228, 0.8661], ["O", 0.701, 0.3372, 0.9584], ["O", 0.5229, 0.0068, 0.9576], ["O", 0.058, 0.9944, 0.6472], ["O", 0.8421, 0.8926, 0.8124], ["O", 0.9465, 0.4518, 0.8107], ["O", 0.4227, 0.615, 0.8598], ["O", 0.7794, 0.8466, 0.6953], ["Al", 0.2661, 0.1509, 0.8854], ["Hf", 0.0696, 0.9192, 0.9301], ["O", 0.6733, 0.8426, 0.96], ["Hf", 0.2581, 0.5898, 0.8808], ["Hf", 0.2524, 0.7593, 0.7448], ["O", 0.6371, 0.9497, 0.8441], ["O", 0.7659, 0.5926, 0.7965], ["O", 0.2532, 0.4232, 0.7288], ["O", 0.3883, 0.3519, 0.8978]]}, "definitions": "The barrier for holes is the channel's valence edge less the insulator's, and that for electrons is the insulator's conduction edge less the channel's. By our own rule, the glass's valence edge passes over one filled level for every 20 anions, which in oxides usually puts it 0.2 to 0.7 eV under the highest, and with nitrogen can put it further. Its conduction edge passes over up to as many empty levels that are spread over fewer than ten atoms.", "run_times": ["r²SCAN and HSE06 on the channel's crystal (4 atoms): 11 s on 16 vCPUs (Intel Xeon).", "melt, quench and vibrations of the glass with PET-MAD, 6 runs (112 atoms): 1,629 to 2,533 s each on 4 vCPUs (AMD EPYC).", "r²SCAN relaxation of the glass in the DFT code, 6 runs (112 atoms): 223 to 724 s each on 16 vCPUs (AMD EPYC, Intel Xeon).", "levels of the glass in the DFT code, once with HSE06 and twice with dielectric-dependent PBE0, 6 runs (112 atoms): 414 to 774 s each on 16 vCPUs (AMD EPYC, Intel Xeon).", "melt and quench of the insulator on the channel with PET-MAD, 10 runs (289 atoms): 720 to 1,611 s each on 16 vCPUs (AMD EPYC, Intel Xeon).", "r²SCAN relaxation of the stack in the DFT code, 10 runs (379 atoms): 372 to 652 s each on 16 vCPUs (AMD EPYC, Intel Xeon)."]}